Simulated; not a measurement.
{"formula": "SrSc3(BO3)4", "space_group": "R32", "property": "magnetic ground state among collinear orders", "method": {"name": "r²SCAN", "program": "dft", "known_error": "On oxides and halides that come out as metals without a U in our tests, it told rightly whether a magnet has a net moment or is an antiferromagnet in 25 of 44, and gave moments to 32 of 38 that have no magnetic order. Its competing phases and elements may have used one too. Put on one zero, their energies agreed within 0.13 meV per atom in nine of ten, but about one magnetic run in fifty ended in another state."}, "notes": ["The moments are spins alone, and a site's is that within a sphere whose radius is about 0.4 of its atom's shortest bond.", "A label such as O1 counts that element's sites, in the structure's order.", "Without a U, r²SCAN can turn an insulating oxide or halide with moments into a metal.", "r²SCAN can give a metal moments that are too large, or that the real one lacks, and can choose the wrong order."], "caution": "Some of these results are doubtful; see the notes after them.", "values": {"magnetic_order": "ferromagnetic", "kind_of_order_is_decided_in_this_method": false, "net_moment_μB_per_formula_unit": 1.0, "magnetisation_T": 0.052, "site_moments_μB": {"O1": 0.04, "O2": 0.06, "O3": 0.07}, "spin_polarisation_at_fermi_level_percent": -97, "whole_band_gap_of_the_insulating_spin_eV": 5.26, "list_of_orders": [{"order": "parallel spins", "energy_meV_per_magnetic_atom": 0}, {"order": "no moments", "energy_meV_per_magnetic_atom": 3.0}]}, "structure": {"cell": {"a": 9.84, "c": 8.083}, "sites": [["Sr", "3a", 0, 0, 0], ["Sc", "9d", 0.5512, 0, 0], ["B", "3b", 0, 0, 0.5], ["B", "9e", 0.4467, 0, 0.5], ["O", "9e", 0.5871, 0, 0.5], ["O", "9e", 0.8603, 0, 0.5], ["O", "18f", 0.023, 0.2179, 0.1884]], "relaxed_in": "r²SCAN", "starting_structure": "a calculated one from the Alexandria database"}, "ground_state": {"method": "r²SCAN", "program": "dft", "energy_above_hull_meV_per_atom": 40}, "notes_on_the_results": {"notes": ["By their coarse meshes of k-points, the list's energies can be several meV off.", "The polarisation is averaged over about 0.1 eV, and is negative since it favours the minority spin.", "The magnetic order is undecided, since no order with opposed spins was tried. The values are for parallel spins.", "This is the lowest state found from two collinear starts. The list's distances and energies, per O, are from rougher runs with fewer k-points, on the structure relaxed from parallel spins. With the two compared states relaxed and with the full k-points, the best other state lies 3.0 meV per O higher.", "The ground state's Fermi level lies about 0.3 eV below a gap of about 4.9 eV, with 1 hole between them for every 20 atoms. A functional without exact exchange, or a high symmetry, can spread out a carrier that the real crystal traps. It is a half-metal, with its gap in the majority spin."]}}